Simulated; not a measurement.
{"formula": "Mg3Sb2", "space_group": "P-3m1", "property": "relaxed structure and ground state", "method": {"name": "optB86b-vdW", "program": "VASP 6.6.1", "in_general": "The crystal is relaxed with density functional theory in VASP, a plane-wave PAW code, using optB86b-vdW, a nonlocal van der Waals functional, with spin. DFT starts from a learned potential's guess (PET-MAD or PET-OMat) where that lies near the starting structure, and from the starting structure too where the guess goes far. A few collinear magnetic orders are tried wherever a moment survives, and the relaxation keeps the starting symmetry unless such an order lowers it. All this is at 0 K, for perfectly ordered crystals, without zero-point energy, spin–orbit coupling or a Hubbard U. VASP gives the energies, forces and stresses, and our own optimiser moves the atoms and the cell, with the stress corrected for the finite cutoff."}, "structure": {"cell": {"a": 4.565, "c": 7.238}, "sites": [["Mg", "1a", 0, 0, 0], ["Mg", "2d", "1/3", "2/3", 0.3681], ["Sb", "2d", "1/3", "2/3", 0.7744]], "relaxed_in": "optB86b-vdW", "starting_structure": "a measured one from the Crystallography Open Database", "before_relaxation": {"space_group": "P-3m1", "cell": {"a": 4.573, "c": 7.229}, "sites": [["Mg", "1a", 0, 0, 0], ["Mg", "2d", "1/3", "2/3", 0.37], ["Sb", "2d", "1/3", "2/3", 0.765]]}}, "values": {"volume_Å3_per_atom": 26.13, "density_g_per_cm3": 4.02, "formation_energy_eV_per_atom": -0.403, "band_gap_eV": 0.19, "least_direct_gap_eV": 1.15, "magnetic_order": "none"}, "measured": ["Measured at an unlisted temperature: a = 4.573 Å and c = 7.229 Å (Zeitschrift für Physikalische Chemie, Abteilung B: Chemie der Elementarprozesse, Aufbau der Materie 21, 138, 1933; COD 1539534). Cells that old were often given in kX units, and so may be 0.2% too short. The relaxed volume is 0.2% smaller. In the measured cell, the relaxed fractional coordinates put every atom within 0.07 Å of its measured place."], "notes_on_the_results": {"notes": ["Relaxed Mg₃Sb₂: space group P-3m1, 5 atoms in the primitive cell, 26.13 Å³ per atom, 4.02 g/cm³", "Neighbours: Mg1 has 6 Sb at 3.10 Å [octahedron, angles 85 to 95°]. Mg2 has 4 Sb (3 at 2.83 and 1 at 2.94 Å) and 3 Mg at 3.25 Å. Sb has 7 Mg (3 at 2.83, 1 at 2.94 and 3 at 3.10 Å).", "Formation energy: −0.403 eV per atom, from hcp Mg (space group P6_3/mmc) and rhombohedral Sb (space group R-3m).", "Magnetism: no moments survive from a start with parallel spins.", "Band gap (optB86b-vdW): 0.19 eV, indirect, from Γ to a point near k = (0.42, 0, 0.34). The least direct gap is 1.15 eV, at Γ. Here k is in the reciprocal axes of the conventional cell."]}, "run_times": {"this_calculation": ["VASP, optB86b-vdW single point, 2 runs (5 atoms): 26 s (48 k-points, spin-polarised, light settings) and 43 s (196 k-points) on 16 vCPUs (AMD EPYC).", "The learned potential PET-OMat, finite-difference Hessian to precondition DFT's relaxation, 2 runs (5 atoms): 9 to 14 s each on 4 vCPUs (Intel Xeon).", "VASP, optB86b-vdW relaxation, 2 runs (5 atoms, 3 steps): 67 s (100 k-points) and 78 s (196 k-points) on 16 vCPUs.", "VASP, optB86b-vdW single point with band energies (5 atoms, 196 k-points, bands at 186 k-points): 87 s on 16 vCPUs (AMD EPYC).", "Together these used 82 vCPU-minutes."]}}